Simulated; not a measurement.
{"formula": "Ge", "space_group": "Fd-3m", "property": "refractive index and optical absorption", "method": {"name": "r²SCAN by independent particles, moved to HSE06's gap, without excitons, local fields, phonons or spin–orbit coupling", "program": "dft", "known_error": "In our tests on 54 crystals with direct gaps over 1.2 eV, it missed the refractive index measured below the gap by 3% on average, while Abbe numbers were about a quarter too high, and absorption near the edge was often only half the measured."}, "notes": ["The onsets share the error of HSE06's gap. In our tests on 150 semiconductors to which it gave 1 to 4 eV, HSE06 missed the measured gap by 0.3 eV on average, and was up to about 1 eV too narrow in ionic ones."], "caution": "Some of these results are doubtful; see the notes after them.", "structure": {"origin_choice": 2, "cell": {"a": 15.249}, "sites": [["Ge", "8a", 0.125, 0.125, 0.125], ["Ge", "32e", 0.2169, 0.2169, 0.2169], ["Ge", "96g", 0.0674, 0.0674, 0.3704]], "relaxed_in": "r²SCAN", "starting_structure": "a calculated one from the Materials Project"}, "values": {"refractive_index_at_long_wavelengths": 3.34, "electronic_permittivity": 11.1, "refractive_index_at_589_nm": 4.16, "abbe_number": null, "onset_of_direct_absorption_at_1_per_μm_eV": 1.75, "onset_above_band_gap_eV": 0.33, "onset_of_direct_absorption_at_10_per_μm_eV": 2.3, "direct_absorption_at_589_nm_per_μm": 4.5, "efficiency_of_an_ideal_solar_cell_0.5_μm_thick_by_direct_absorption_percent": 21.7}, "measured": ["Measured on Ge (diamond, Fd-3m): electronic permittivity 16.2.", "Measured on Ge (diamond, Fd-3m): electronic permittivity 16 (298 K).", "Measured on Ge (diamond, Fd-3m): refractive index 3.98 (300 K).", "Measured on Ge (diamond, Fd-3m): refractive index 4 (298 K).", "Measured on Ge (phase not stated): refractive index 4.0032 (at 10000 nm, 293 K, mean of ten samples)."], "ground_state": {"method": "r²SCAN", "program": "dft", "energy_above_hull_meV_per_atom": 45, "magnetic_order": "none"}, "notes_on_the_results": {"notes": ["Every transition is moved up by 0.36 eV, which makes the least direct gap 1.42 eV, as in HSE06. That is also its band gap.", "The transition across r²SCAN's least direct gap, at L, is forbidden or nearly so: its Kane energy 2|p|²/m is under 0.01 eV. The first transition at that point whose mean Kane energy is 1 eV or more lies 0.32 eV higher.", "Direct absorption that is under 1 per μm, but can still matter in a thick piece, begins at the least direct gap of 1.42 eV.", "Up to 8 eV, the mean ε₂, smoothed, has peaks of 16 at 3.1 eV and 20 at 5.0 eV.", "Light of 589 nm lies above the direct gap, so the index there is the real part of a complex one, which we haven't tested and which can change fast with the wavelength. The index rises by 0.4276 from 656 to 486 nm, for an Abbe number of 7.4, which doesn't count, since the crystal absorbs at or near those wavelengths.", "Sunlight (AM1.5G) offers 32.0 mA/cm² above the band gap of 1.42 eV, of which a film 500 nm thick on a mirror, with no reflection at its front, absorbs 21.2. With only the radiative loss of a perfect absorber with that gap, a film's efficiency would be 21.7%.", "The remaining notes are on the crystal's structure and ground state.", "Another structure of this formula, a measured one (COD 9011999) in space group Fd-3m too but with its atoms arranged differently, lies 44 meV per atom below the crystal.", "At its size, the gap in r²SCAN is typically 20 to 40% too narrow, by our tests, and can be under half the real one."]}, "run_times": {"this_property": ["HSE06 single point with band energies (34 atoms, 16 k-points, bands at 2 k-points): 57 s on 32 vCPUs (AMD EPYC).", "r²SCAN single point with independent-particle optics (34 atoms, 3×3×3 k-mesh, 159 empty bands): 4.8 min on 16 vCPUs (AMD EPYC).", "r²SCAN single point with independent-particle optics (34 atoms, 3×3×3 k-mesh, 1 k-point for the optics, 51 empty bands): 35 s on 4 vCPUs (AMD EPYC).", "Together these used 1.8 vCPU-hours."]}}